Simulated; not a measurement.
{"formula": "HfZr3O8", "space_group": "P-1", "property": "lattice thermal conductivity", "of": {"temperature_K": 600}, "method": {"name": "the phonons' Boltzmann equation with three-phonon, four-phonon and isotope scattering, and wave-like tunnelling between branches, on forces from r²SCAN", "program": "The DFT code, phono3py 4.13 and FourPhonon 1.3, with our own scripts for the force constants", "known_error": "In our test of r²SCAN near 300 K on 44 crystals that are bonded in three dimensions, it lay typically 13% above single crystals' measured values and 50% above polycrystals', and one in ten was off by a factor of 2."}, "notes": ["The conductivity is the ordered model's. Scattering by disorder is left out, so the disordered alloy's may be several times lower, above all where it mixes unlike masses.", "The conductivity is a mean over directions, for the perfect lattice as it is at 0 K, whether or not that survives to this temperature.", "The force constants were fitted to the forces in 142 randomly displaced supercells, with Born charges found by perturbation theory with r²SCAN.", "The strongest bonds set the cubic forces' share, which says little of a loosely held atom.", "The carriers' medians are weighted by the heat that each mode carries, and that of the free path needn't be the product of the other two. These medians follow whichever modes still carry the heat, so more scattering can raise them.", "Branches are counted from the lowest at each wavevector.", "The phonons' mesh has 315 wavevectors, and a listed mode's share of the heat is that of all its equivalent wavevectors together. The modes nearest Γ also stand for the longer waves that the mesh misses, so their shares, and those of the lowest frequencies, depend on the mesh.", "Tunnelling between branches is in the conductivity, and is left out of the shares of the heat and of the medians. Tunnelling isn't calculated again for any figure in grains, with one isotope or without four-phonon scattering.", "The grains' walls are taken to scatter every phonon.", "Wavevectors q are in the reciprocal axes of the conventional cell.", "The values leave out spin–orbit coupling.", "The remaining notes are on the crystal's structure and ground state.", "The gap in r²SCAN is typically 20 to 30% too narrow, by our tests."], "values": {"conductivity_W_per_m_K": 4.5, "conductivity_by_axis_W_per_m_K": {"a": 4.4, "b": 4.0, "c": 4.9}, "principal_conductivities_W_per_m_K": [3.9, 4.6, 4.9], "isotopically_pure_conductivity_W_per_m_K": 4.5, "conductivity_in_100_nm_grains_W_per_m_K": 3.7, "lattice_thermal_diffusivity_mm2_per_s": 1.4, "isochoric_heat_capacity_MJ_per_m3_K": 3.26, "heat_carriers": {"median_free_path_nm": 15, "median_speed_km_per_s": 3.4, "median_lifetime_ps": 4.0, "percent_of_heat_capacity_that_carries_half_the_heat": 1.0}, "frequency_below_which_heat_is_carried_cm-1": {"50%": 79, "90%": 386}, "percent_of_heat_by_frequency_cm-1": {"0 to 100": 64, "100 to 200": 16, "200 to 300": 6, "300 to 400": 4, "400 to 500": 4, "500 to 600": 2, "over 600": 3}, "percent_of_heat_by_branch": {"1": 23, "2": 24, "3": 17, "4": 5, "5": 5, "6": 1, "7 to 72": 26}, "modes_that_carry_the_most_heat": [{"branch": 3, "at": "q = (0, 0, 1/5)", "equivalent_wavevectors": 2, "frequency_cm-1": 49, "speed_km_per_s": 7.5, "lifetime_ps": 12, "percent_of_heat": 2.4}, {"branch": 3, "at": "q = (1/9, 0, 0)", "equivalent_wavevectors": 2, "frequency_cm-1": 52, "speed_km_per_s": 7.0, "lifetime_ps": 10, "percent_of_heat": 2.3}, {"branch": 2, "at": "q = (0, 1/7, 0)", "equivalent_wavevectors": 2, "frequency_cm-1": 33, "speed_km_per_s": 3.7, "lifetime_ps": 22, "percent_of_heat": 1.8}, {"branch": 1, "at": "q = (1/9, 0, 0)", "equivalent_wavevectors": 2, "frequency_cm-1": 25, "speed_km_per_s": 3.4, "lifetime_ps": 33, "percent_of_heat": 1.7}, {"branch": 2, "at": "q = (0, 0, 1/5)", "equivalent_wavevectors": 2, "frequency_cm-1": 28, "speed_km_per_s": 4.3, "lifetime_ps": 24, "percent_of_heat": 1.6}, {"branch": 1, "at": "q = (1/9, 1/7, 0)", "equivalent_wavevectors": 2, "frequency_cm-1": 39, "speed_km_per_s": 3.8, "lifetime_ps": 22, "percent_of_heat": 1.6}, {"branch": 2, "at": "q = (1/9, 0, 0)", "equivalent_wavevectors": 2, "frequency_cm-1": 31, "speed_km_per_s": 4.3, "lifetime_ps": 19, "percent_of_heat": 1.6}, {"branch": 1, "at": "q = (0, 0, 1/5)", "equivalent_wavevectors": 2, "frequency_cm-1": 23, "speed_km_per_s": 3.5, "lifetime_ps": 30, "percent_of_heat": 1.4}], "heat_capacity_weighted_anharmonic_linewidth_percent_of_frequency": 3.6, "cubic_forces_at_classical_thermal_displacements_percent_of_harmonic": 17, "four_phonon_percent_of_heat_carrying_phonons_scattering": 7, "tunnelling_percent_of_conductivity": 19}, "structure": {"cell": {"a": 5.144, "b": 5.322, "c": 10.43, "alpha": 89.94, "beta": 89.92, "gamma": 80.59}, "sites": [["Hf", "2i", 0.2236, 0.2091, 0.2291], ["Zr", "2i", 0.2233, 0.2091, 0.7292], ["Zr", "2i", 0.2245, 0.7098, 0.021], ["Zr", "2i", 0.224, 0.7095, 0.5214], ["O", "2i", 0.0488, 0.9766, 0.8782], ["O", "2i", 0.0497, 0.4786, 0.8709], ["O", "2i", 0.052, 0.9795, 0.3781], ["O", "2i", 0.0527, 0.4774, 0.3706], ["O", "2i", 0.4295, 0.3435, 0.583], ["O", "2i", 0.4305, 0.3447, 0.0842], ["O", "2i", 0.4308, 0.8467, 0.1667], ["O", "2i", 0.4322, 0.8427, 0.6669]], "relaxed_in": "r²SCAN", "starting_structure": "an ordered model of a disordered alloy, made by putting other elements into a structure from the Materials Project or the Crystallography Open Database and relaxing it with the learned potential PET-OMat"}, "ground_state": {"method": "r²SCAN", "program": "dft", "energy_above_hull_meV_per_atom": 0, "magnetic_order": "none"}, "notes_on_the_results": {"notes": ["The direction of the lowest principal value lies 28° from b.", "The conductivity would be 6% higher without four-phonon scattering, and unchanged in the relaxation-time approximation.", "Our own correction for the longest sound waves, which phono3py's mesh samples poorly, gives 10% of the conductivity.", "A separate calculation of its harmonic spectrum, by frozen waves, found no imaginary mode at its own wavevectors."]}, "run_times": {"this_property": ["Drawing of randomly displaced supercells: 3 s on 4 vCPUs (AMD EPYC).", "r²SCAN single point, 132 runs: from 10 s (120 atoms, 2 k-points) to 43 s (120 atoms, 2×2×2 k-mesh) on 16 vCPUs (AMD EPYC), summing to 43 min.", "r²SCAN single point, 14 runs (72 atoms): from 20 s (3 k-points) to 29 s (4 k-points) on 4 vCPUs (AMD EPYC), summing to 6.1 min.", "r²SCAN DFPT permittivity and Born charges with their ground state (24 atoms, 40 k-points, further k-points of its own for the field's response): 32 s on 16 vCPUs (AMD EPYC).", "phono3py and FourPhonon, phonon Boltzmann transport with three-phonon scattering and randomly sampled four-phonon processes, after a fit of force constants to given forces (24 atoms, 315 three-phonon q-points): 34 min on 16 vCPUs (Intel Xeon).", "Together these used 21 vCPU-hours."]}}